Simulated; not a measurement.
{"formula": "FeB", "space_group": "I4_1/amd", "property": "magnetic moments under pressure", "method": {"name": "r²SCAN, from cells of slightly less and more volume with the shape and atoms relaxed, at 0 K", "program": "dft", "known_error": "In our tests of r²SCAN on three strongly magnetic metals, the net moment's fall with pressure was within 12% of the measured one in two of them, but three times too small in YFe₂, and in 29 crystals whose d ln m/d ln V was 1 or more, another meta-GGA found no magnetic order in half, and typically differed by a factor of two in the rest."}, "notes": ["The remaining notes are on the crystal's structure and ground state.", "r²SCAN puts the magnetic metals Cr, Fe and Co too low in energy beside many of their compounds, so one that has been made can seem unstable, most of all where that element is among its competing phases.", "r²SCAN can give a metal moments that are too large, or that the real one lacks, and can choose the wrong order."], "caution": "Some of these results are doubtful; see the notes after them.", "values": {"log_moment_slope_with_log_volume": 1.26, "hydrostatic_bulk_modulus_GPa": 239}, "measured": ["Measured on FeB (Pnma): bulk modulus 248 GPa (powder, X-ray diffraction in a diamond anvil cell to 24 GPa)."], "structure": {"origin_choice": 2, "cell": {"a": 2.919, "c": 15.321}, "sites": [["Fe", "8e", 0, 0.25, 0.0736], ["B", "8e", 0, 0.25, 0.2173]], "relaxed_in": "r²SCAN", "starting_structure": "a calculated one from the Open Quantum Materials Database"}, "ground_state": {"method": "r²SCAN", "program": "dft", "energy_above_hull_meV_per_atom": 8, "magnetic_order": "ferromagnetic"}, "notes_on_the_results": {"notes": ["With 0.5% less and more volume (steps of 0.005 in ln V), and the shape and atoms relaxed, in the same magnetic order, the pressure changes by +1.204 and −1.189 GPa, which is a bulk modulus of 239 GPa. Each 1% of volume changes a by 0.34% and c by 0.33%.", "The integral of the spin density's size, which is 1.20 μB per atom, changes by −0.65% when squeezed and by +0.62% when stretched, so d ln m/d ln V is 1.26. The net moment changes by −0.0125 and +0.0118 μB per formula unit.", "The usual steps of 2%, with a looser tolerance on the forces, were set aside, since their modulus differed from the one that their energies imply. The cause may be numerical, but these results may also hold only for small changes of volume.", "Its elastic constants didn't settle whether the structure is mechanically stable, and these results are for it with its symmetry kept.", "The three cells that give the values were all relaxed in the DFT code. The run times, inputs and messages also cover those of the larger steps.", "The remaining notes are on the crystal's structure and ground state.", "The crystal lies 8 meV per atom above another structure of this formula, one from the Materials Project in space group Cmcm."]}, "run_times": {"this_property": ["r²SCAN relaxation in a fixed cell, 5 runs (8 atoms, 1,600 k-points, spin-polarised): from 9 s (1 step) to 22 s (4 steps) on 16 vCPUs (AMD EPYC), summing to 73 s.", "r²SCAN relaxation in a fixed cell, 3 runs (8 atoms, 1,600 k-points, spin-polarised, 3 steps): 27 to 32 s each on 4 vCPUs (Intel Xeon), summing to 90 s.", "Together these used 25 vCPU-minutes."]}}